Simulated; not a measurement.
{"formula": "Ti3AlC2", "space_group": "P6_3/mmc", "property": "the elastic constants, and the bulk, shear and Young's moduli", "method": {"name": "small strains, starting from the crystal as relaxed in RPBE", "program": "our DFT code", "run_in": "RPBE", "as_run": ["Our DFT code strained the relaxed crystal, in RPBE."], "in_general": "The cell is strained slightly along each independent direction, its atoms are relaxed, and the elastic constants are read from the stresses, in the ground state's own method and magnetic order. The moduli are Hill's means for a dense polycrystal at 0 K. They say how a perfect crystal gives at first, and nothing of when it yields or breaks. Our DFT code, VASP or ABINIT gives the forces and stresses, and our own scripts fit the constants to them. Outside our DFT code they also relax the atoms, and they correct VASP's stress for its cutoff."}, "notes": ["Our DFT code strained the relaxed crystal, in RPBE."], "structure": {"cell": {"a": 3.098, "c": 18.798}, "sites": [["Ti", "2a", 0, 0, 0], ["Ti", "4f", "1/3", "2/3", 0.1266], ["Al", "2b", 0, 0, 0.25], ["C", "4f", "1/3", "2/3", 0.5693]], "relaxed_in": "RPBE", "starting_structure": "a calculated one from the Materials Project"}, "values": {"bulk_modulus_in_GPa": 151, "shear_modulus_in_GPa": 123, "Young's_modulus_in_GPa": 290}, "notes_on_the_results": {"notes": ["Elastic constants in GPa (atoms relaxed under strains of about 2%, x along a and y in the plane of a and b): C₁₁ = 341, C₁₂ = 72.0, C₁₃ = 63.1, C₃₃ = 284, C₄₄ = 114.", "A polycrystal, by Hill's mean: bulk modulus 151 GPa, shear modulus 123 GPa, Young's modulus 290 GPa, Poisson's ratio 0.18."]}, "run_times": {"this_calculation": ["Our DFT code, RPBE relaxation in a fixed cell for the elastic constants, 4 runs (12 atoms, 1,936 k-points): from 12 s to 54 s (both of those: 4 steps) on 16 vCPUs (AMD EPYC), summing to 2.2 min."]}}